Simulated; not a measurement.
{"formula": "YVSn", "space_group": "P4/nmm", "property": "magnetic moments under pressure", "method": {"name": "r²SCAN, from cells of slightly less and more volume with the shape and atoms relaxed, at 0 K", "program": "dft", "known_error": "In our tests of r²SCAN on three strongly magnetic metals, the net moment's fall with pressure was within 12% of the measured one in two of them, but three times too small in YFe₂, and in 29 crystals whose d ln m/d ln V was 1 or more, another meta-GGA found no magnetic order in half, and typically differed by a factor of two in the rest."}, "notes": ["r²SCAN can give V, Cr or Mn moments that are too large, or that the real metal lacks, and may then make it far too soft. In one test, on ten metals in which a third or more of the atoms were of those elements and had at least 1 μB, three bulk moduli were 24 to 43% below the measured ones, and the rest within 18%.", "The values leave out spin–orbit coupling.", "The remaining notes are on the crystal's structure and ground state.", "r²SCAN can give a metal moments that are too large, or that the real one lacks, and can choose the wrong order.", "r²SCAN's large moments on V made several metals' volumes over 5% too large in our tests."], "caution": "Some of these results are doubtful; see the notes after them.", "structure": {"origin_choice": 2, "cell": {"a": 4.231, "c": 7.834}, "sites": [["Y", "2c", 0.25, 0.25, 0.3424], ["V", "2a", 0.75, 0.25, 0], ["Sn", "2c", 0.25, 0.25, 0.7582]], "relaxed_in": "r²SCAN", "starting_structure": "a guess, made by putting other elements into a known structure and scaling its cell"}, "values": {"log_moment_slope_with_log_volume": 1.14, "hydrostatic_bulk_modulus_GPa": 73.9}, "ground_state": {"method": "r²SCAN", "program": "dft", "energy_above_hull_meV_per_atom": 112, "magnetic_order": "antiferromagnetic"}, "notes_on_the_results": {"notes": ["With 2% less and more volume (steps of 0.02 in ln V), and the shape and atoms relaxed, in the same magnetic order, the pressure changes by +1.54 and −1.42 GPa, which is a bulk modulus of 73.9 GPa. Each 1% of volume changes a by 0.39% and c by 0.22%.", "The integral of the spin density's size, which is 0.97 μB per atom, changes by −2.33% when squeezed and by +2.24% when stretched, so d ln m/d ln V is 1.14.", "In this method a strain lowers the structure's energy, so it is mechanically unstable, and these results are for it with its symmetry kept."]}, "run_times": {"this_property": ["r²SCAN relaxation in a fixed cell, 5 runs (6 atoms, 648 k-points, spin-polarised): from 18 s (1 step) to 41 s (4 steps) on 16 vCPUs (Intel Xeon), summing to 2.1 min."]}}